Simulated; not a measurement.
{"formula": "ZrTi7N8", "space_group": "Fm-3m", "property": "a calculation that gave no result", "of": {"calculation": "a search for hops in a learned potential", "settings": {"ion": "N", "by": "interstitial"}}, "method": {"name": "a search for hops in a learned potential, for the crystal as relaxed in r²SCAN", "program": "UPET 0.3.1, and the DFT code"}, "structure": {"cell": {"a": 8.569}, "sites": [["Zr", "4a", 0, 0, 0], ["Ti", "4b", 0.5, 0.5, 0.5], ["Ti", "24d", 0, 0.25, 0.25], ["N", "8c", 0.25, 0.25, 0.25], ["N", "24e", 0.2561, 0, 0]], "relaxed_in": "r²SCAN", "starting_structure": "an ordered model of a disordered alloy, made by putting other elements into a structure from the Materials Project or the Crystallography Open Database and relaxing it with the learned potential PET-OMat"}, "ground_state": {"method": "r²SCAN", "program": "dft", "energy_above_hull_meV_per_atom": 33, "magnetic_order": "none"}, "notes_on_the_results": {"notes": ["No barrier is given for interstitial N, since the search in the learned potential failed to reach the saddle of a hop that may decide the barrier, and a second search, in PET-OMat, gave no sound path either. So DFT had no sound path to calculate. The search ran in the learned potential PET-MAD, in a supercell of 64 atoms that repeats every 8.6 Å, with the crystal's lattice held. The interstitial and its saddles were then relaxed again in a cell of 256 atoms (14.8 Å), whose energies are given. The interstitial can rest in several forms. Form A is at (0.06, 0.06, 0.26), with 3 Ti at 1.92 to 2.11 Å and 1 N at 1.35 Å. Form B, which is 0.01 eV higher, is at (0.25, 0.31, 0.31), with 4 Ti at 1.93 to 2.16 Å and 1 N at 1.35 Å. Energies are counted from the interstitial's lowest form. The interstitial's lowest hop is one from form A to form A, of 0.68 Å along ⟨110⟩, with its saddle at 0.91 eV. Of 21 candidate hops, 2 were followed to a saddle, and 1 of those proved to be several hops in a row. Halfway along, and roughly relaxed by the potential in the smaller cell, 2 hops whose saddles weren't reached lie at 1.08 eV and 1.13 eV. The search broke down there, so that is no result. Their bands had their highest images at 8.90 eV and 18.30 eV when given up, which is no result either. The search was then repeated with PET-OMat as the potential. As the potential relaxes them, without DFT, the hops that it followed to a saddle cross the crystal in all three directions at 1.46 eV, which is at best an upper limit. That figure doesn't count as a value. Halfway along, and roughly relaxed by the potential in the smaller cell, 2 hops whose saddles weren't reached lie at 0.03 eV and 0.46 eV. The search broke down there, so that is no result. One of their bands had its highest image at 15.35 eV when given up, which is no result either. Every barrier, place, length and energy here, but the perfect crystal's, comes from structures that the learned potential relaxed and DFT didn't. Fixed settings of the search for hops, unless a run says otherwise: BFGS relaxes the defect's forms to 0.015 eV/Å or for 150 steps, whichever comes first. A band starts with 5 to 9 images between its ends, and has springs of 1 eV/Å² and the improved tangent. FIRE moves it to 0.3 eV/Å or for 25 steps, and then, with its top image climbing and looser limits for the others, to 0.04 eV/Å or for 80 steps. A band that passes a resting place is split there. A top image that hasn't settled is then moved on its own, by BFGS. A hop is given up if its ends relax to other places, if over 0.12 eV/Å is left on its top image, or if an atom jumps over 2.2 Å between images. In a larger cell BFGS relaxes each form and saddle to 0.01 eV/Å or for 110 steps, with a saddle kept from moving along its band. Any band still running 120 minutes into the search is stopped, and so is any relaxation at 180 minutes. Within one search, any second potential only recalculates the energies, with no atom moved, and its figures aren't given here."]}, "run_times": {"this_calculation": ["The learned potential PET-MAD, relaxations and nudged elastic bands for an interstitial's hops (65 atoms, at least 2 paths, minima and saddles relaxed again with 257 atoms): 29 min on 16 vCPUs (AMD EPYC).", "The learned potential PET-OMat, relaxations and nudged elastic bands for an interstitial's hops (65 atoms, at least 5 paths, minima and saddles relaxed again with 257 atoms): 51 min on 16 vCPUs (AMD EPYC).", "Together these used 21 vCPU-hours."]}}